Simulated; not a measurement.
{"formula": "K4AgU3S8", "space_group": "R-3m", "property": "plasma frequency and Fermi velocity", "method": {"name": "r²SCAN+rVV10", "program": "The DFT code and BoltzTraP2 26.3.1", "known_error": "In our tests on 28 metals, its plasma frequencies missed the measured ones by 13% in the median and were mostly too high, most of all in the magnets Fe and FeSn, at 1.7 and 2.6 times the measured."}, "notes": ["BoltzTraP2 interpolated the bands from 189 irreducible k-points. The sums over the Fermi surface are at 300 K, without spin–orbit coupling. The plasma frequency is Drude's, unscreened. All electrons are taken to have one mean free path λ, which isn't calculated. Correlations that make electrons heavier are left out.", "In reality an actinide's 5f bands are much changed by spin–orbit coupling and by correlation, which are left out, so these figures are only a rough guide wherever those bands reach the Fermi level.", "These are the figures of the magnetic order that is given, and can change much with that order.", "The remaining notes are on the crystal's structure and ground state.", "A partly filled 5f shell has several states in r²SCAN, and a calculation can end in one that is up to 0.1 eV per atom above the lowest, with another gap and another ranking of the magnetic orders.", "The ground state's moments on uranium are the spins alone, without the orbital moments that spin–orbit coupling brings. The real moments on uranium, and their order, may be quite different, or they may vanish.", "r²SCAN puts the filled 5f levels of uranium too high and the empty ones too low, which can close a gap, and then makes its magnetic order unreliable.", "r²SCAN+rVV10 can give a metal moments that are too large, or that the real one lacks, and can choose the wrong order."], "caution": "Some of these results are doubtful; see the notes after them.", "structure": {"cell": {"a": 8.124, "c": 21.749}, "sites": [["K", "3a", 0, 0, 0], ["K", "9e", 0.5, 0, 0], ["Ag", "3b", 0, 0, 0.5], ["U", "9d", 0.5, 0, 0.5], ["S", "6c", 0, 0, 0.2355], ["S", "18h", 0.16, 0.84, 0.0984]], "relaxed_in": "r²SCAN+rVV10", "starting_structure": "a calculated one from the Alexandria database"}, "values": {"plasma_frequency_eV": 1.28, "rms_fermi_velocity_1e5_m_per_s": 2.55, "resistivity_times_mean_free_path_1e-16_ohm_m2": 78.9, "lowest_plasma_frequency_eV": 0.1, "highest_plasma_frequency_eV": 1.57, "resistivity_times_mean_free_path_along_best_axis_1e-16_ohm_m2": 52.7, "resistivity_times_mean_free_path_along_worst_axis_1e-16_ohm_m2": null, "spin_polarisation_of_current_percent": 100}, "ground_state": {"method": "r²SCAN+rVV10", "program": "dft", "energy_above_hull_meV_per_atom": 44, "magnetic_order": "ferromagnetic", "kind_of_order_is_decided_in_this_method": false}, "notes_on_the_results": {"notes": ["The plasma frequency is 1.57 eV in the ab plane and 0.10 along c, with a root mean square of 1.28.", "The resistivity times λ is 52.7 × 10⁻¹⁶ Ω m² in the ab plane and 12000 along c, with a harmonic mean of 78.9. A product of over 999 isn't given as a value, since it is only rough, and the k-mesh's noise can make it far too low.", "The mean plasma frequency is 1.28 eV for the majority spin and 0.00 eV for the minority spin, which add in squares. In these sums the two spins have 0.25 and 0.00 states per eV and atom. With one relaxation time, the current's spin polarisation is 100%, in favour of the majority spin.", "A plasma frequency under 0.2 eV may be mostly the k-mesh's noise.", "The remaining notes are on the crystal's structure and ground state.", "The magnetic order is undecided, since the lowest states are too close to rank with confidence."]}, "run_times": {"this_property": ["r²SCAN+rVV10 single point with band energies, 5 runs (16 atoms, 8×8×8 k-mesh, spin-polarised): from 56 s (bands at 32 k-points) to 2.1 min (bands at 320 k-points) on 16 vCPUs (Intel Xeon), summing to 7.5 min.", "BoltzTraP2, band interpolation and Boltzmann transport, 3 runs (16 atoms, 6 bands): from 2 s (32 irreducible k-points) to 3 s (189 irreducible k-points) on 4 vCPUs (AMD EPYC), summing to 7 s.", "Together these used 2.0 vCPU-hours."]}}